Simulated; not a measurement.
{"case": "Cl as an interstitial at the interface of CoSi₂(001) on Si₀.₅Ge₀.₅(001)", "method": "The results below are calculated by density functional theory, and not measured. Each follows the name of its functional. The learned potential PET-MAD relaxed 183 starting structures. From its lowest, the roomiest holes and displacements of the best, r²SCAN in our DFT code (PAW, 500 eV, Gaussian smearing of 0.1 eV) relaxed 25 to 0.02 eV/Å on a shifted 3×3 k-mesh, and gave the listed sites' values on 5×5. The slab has a dipole correction. Its two ends are held, at the distance that PET-MAD's relaxation or else the clean cell gave, unless r²SCAN's stress across it was over 0.3 GPa and so reset that. HSE06, also in our DFT code, ran on the whole cell at r²SCAN's structures. Its value is its difference from r²SCAN on 3×3, added to r²SCAN's. Taking that on 2×2 instead moves the energies and shifts that are given by up to 0.07 eV. For 2 of HSE06's sites our DFT code warned that a state with a gap or unpaired electrons might lie lower, which wasn't pursued. Band edges are the bulk crystal's in the same functional, placed in the cell by the potential at its atoms. For the lower density, only each region's lowest site, and any undistorted rival of a distorted one, were relaxed again by r²SCAN in a wider cell, with spin where they had it and values on 3×3. The meshes leave a change of under about 0.03 eV between the densities unresolved. A site has spin only where a moment is given. Nothing has spin–orbit coupling.", "check_against_measurements": "This method failed its check against measurements: r²SCAN missed 14 segregation and partition energies at silicides and germanides by 0.46 eV (root mean square), against 0.28 eV for guessing zero, though nearly all of those rest on one study each and about half weren't at equilibrium. Its shifts at the lowest site missed 22 measured changes in the effective barrier, mostly at unknown densities of dopant, by 0.26 eV, against 0.29 eV for guessing no change, and had the right sign for only 11 of the 15 that were 0.1 eV or more. No measurement tested the segregation energy from the semiconductor's interior, which site is lowest, the barriers themselves, or any value in HSE06 or at the lower density.", "numerical_checks": "In 24 cases at contacts, r²SCAN single points in VASP came within 0.08 eV of our DFT code's for one segregation energy each and any shift, and a finer k-mesh moved those by up to 0.04 eV. A longer search found no lower site for that energy but for a form of Se in Si that only a dense sheet can take. A slab thinner by a fifth moved four dopants' energies at one contact by up to 0.07 eV from the semiconductor's interior and 0.13 eV from the metal's.", "limits": "This is one ordered interface at 0 K, with one dopant atom in each cell. It has no steps, dislocations, vacancies, clusters or second phases, which can dominate a real sample, and nothing tests whether so much of the dopant would dissolve.", "interface": "Calculated figures here are r²SCAN's, unless another method is named. CoSi₂ (fluorite type, space group Fm-3m, with a = 5.32 Å before straining) is laid with its (001) face on Si₀.₅Ge₀.₅(001), and its [1 0 0] direction along the semiconductor's [1 0 0]. The semiconductor has r²SCAN's own lattice, and the contact is strained to fit it, by +4.4% both along that direction and across it. That leaves it under a mean tension of 6.9 GPa, which a relaxed film lacks. That stress lowers a dopant's energy inside the contact by about 0.21 eV for each 5 Å³ that it adds, and does the opposite for one that shrinks the crystal. The SiGe is an ordered stand-in for the random alloy, in which every atom has two Si and two Ge neighbours. The Si₀.₅Ge₀.₅ ends in a plane of 2 Si and 2 Ge. The next plane has 2 Si, and the one over it 8 Si. At the interface, 2 Si lie off the contact's own sites, and are counted with it. The bonds from the semiconductor to the contact, up to 1.2 times the sum of the covalent radii, are 4 Si–Si of 2.29 to 2.39 Å and 4 Ge–Si of 2.34 to 2.42 Å. The slab has 29 Å of the semiconductor under 14 Å of the contact. The contact's far face is held on the strained crystal's sites, and is bare. Hydrogen closes every bond of the semiconductor's far face. The learned potential PET-MAD searched over where each crystal ends and how the two lie, with single atoms of Co and Si added or removed, and r²SCAN relaxed 10 of its lowest structures. The lowest of those was taken. Short anneals with that potential then found no lower arrangement of the same atoms. The search may have missed a lower structure, and kept only abrupt ones, so any mixing or further reaction of the two crystals is left out. The structure wasn't compared with a measured one.", "definitions": "The segregation energy is that of the cell with Cl on the lowest site found at the interface, less that with it on the lowest found in one side's interior, both as an interstitial. It is negative where the dopant prefers the interface, which reaches from about 3.9 Å under the boundary to 3.8 Å over it. The boundary is the height at which Si₀.₅Ge₀.₅, below, meets CoSi₂. The energies in sites count from that lowest site at the interface. Every cell is neutral and has one dopant, so in an interior too the dopants form a sheet. Its carriers can pass to the other side, 1 to 2 nm away, so that reference isn't a bulk crystal's at a set Fermi level. The shift is the doped cell's barrier for electrons less the clean cell's, from the electrostatic potential at the deep atoms of each side, so that it includes any band bending in the first 1 to 2 nm. The barrier for holes changes by as much the other way. A barrier lies between the Fermi level and a band edge of bulk Si₀.₅Ge₀.₅, and is negative where the Fermi level is in that band. It wasn't tried in place of Si, Ge or Co, where it may lie lower.", "warnings": ["In r²SCAN the fit leaves CoSi₂ under a mean tension of 6.9 GPa, which can move a misfitting dopant's energy there by tenths of an eV from a relaxed film's.", "Some of these results are doubtful; see the notes after them."], "dopant_density_in_1e14_per_cm2": 1.62, "segregation_energy_eV": {"from the interior of Si₀.₅Ge₀.₅": {"r2SCAN": -1.33, "HSE06": -1.2}, "from the interior of CoSi₂": {"r2SCAN": -2.5, "HSE06": -1.9}}, "electron_barrier_shift_eV": {"r2SCAN": -0.05, "HSE06": -0.09}, "lowest_site_at_the_interface": {"relaxed_in": "r2SCAN", "place": "the interface", "sort": "as an interstitial", "height_over_the_boundary_A": -0.6, "neighbours": "1 Si at 2.11 Å and 1 Ge at 2.61 Å", "largest_move_of_another_atom_A": 0.8}, "partition_energy_eV": {"inside CoSi₂ less inside Si₀.₅Ge₀.₅": {"r2SCAN": 1.17, "HSE06": 0.7}}, "barriers_eV": {"r2SCAN": {"clean": {"for electrons": 0.4, "for holes": 0.2}, "doped": {"for electrons": 0.35, "for holes": 0.25}}, "HSE06": {"clean": {"for electrons": 0.59, "for holes": 0.34}, "doped": {"for electrons": 0.5, "for holes": 0.43}}}, "at_a_lower_density_in_r2SCAN": {"dopant_density_in_1e14_per_cm2": 0.81, "segregation_energy_eV": {"from the interior of Si₀.₅Ge₀.₅": -0.72, "from the interior of CoSi₂": -1.55}, "electron_barrier_shift_eV": -0.01, "neighbours_at_the_interface": "1 Si at 2.07 Å"}, "sites": [{"relaxed_in": "r2SCAN", "place": "the interior of Si₀.₅Ge₀.₅", "sort": "as an interstitial", "height_over_the_boundary_A": -15.7, "neighbours": "2 Si at 2.18 to 2.20 Å", "largest_move_of_another_atom_A": 0.8, "counts_as_the_interface": false, "energy_eV": {"r2SCAN": 1.33, "HSE06": 1.2}, "raises_the_upper_ends_levels_against_the_lowers_by_eV": {"r2SCAN": 0.51}}, {"relaxed_in": "r2SCAN", "place": "the interface", "sort": "as an interstitial", "height_over_the_boundary_A": -0.8, "neighbours": "2 Si at 2.12 to 2.52 Å", "an_atom_beside_it_bonds_to_one_beside_its_copy_in_the_next_cell": true, "largest_move_of_another_atom_A": 0.9, "counts_as_the_interface": true, "energy_eV": {"r2SCAN": 0.57}, "electron_barrier_shift_eV": {"r2SCAN": null}}, {"relaxed_in": "r2SCAN", "place": "the interface", "sort": "as an interstitial", "height_over_the_boundary_A": -0.6, "neighbours": "1 Si at 2.11 Å and 1 Ge at 2.61 Å", "largest_move_of_another_atom_A": 0.8, "counts_as_the_interface": true, "energy_eV": {"r2SCAN": 0.0, "HSE06": 0.0}, "electron_barrier_shift_eV": {"r2SCAN": -0.05, "HSE06": -0.09}}, {"relaxed_in": "r2SCAN", "place": "the interface", "sort": "as an interstitial", "height_over_the_boundary_A": -0.6, "neighbours": "1 Ge at 2.29 Å and 1 Si at 2.43 Å", "largest_move_of_another_atom_A": 0.9, "counts_as_the_interface": true, "energy_eV": {"r2SCAN": 0.34}, "electron_barrier_shift_eV": {"r2SCAN": -0.12}}, {"relaxed_in": "r2SCAN", "place": "the interface", "sort": "as an interstitial", "height_over_the_boundary_A": 0.3, "neighbours": "2 Si at 2.10 to 2.28 Å", "largest_move_of_another_atom_A": 0.7, "counts_as_the_interface": true, "energy_eV": {"r2SCAN": 0.67}, "electron_barrier_shift_eV": {"r2SCAN": -0.1}}, {"relaxed_in": "r2SCAN", "place": "the interior of CoSi₂", "sort": "as an interstitial", "height_over_the_boundary_A": 7.8, "neighbours": "4 Si at 2.47 to 2.51 Å and 1 Co at 2.94 Å", "largest_move_of_another_atom_A": 2.3, "counts_as_the_interface": false, "energy_eV": {"r2SCAN": 2.5, "HSE06": 1.9}}, {"relaxed_in": "r2SCAN", "place": "the interior of CoSi₂", "sort": "as an interstitial", "height_over_the_boundary_A": 8.0, "neighbours": "1 Co at 2.13 Å", "largest_move_of_another_atom_A": 1.7, "counts_as_the_interface": false, "energy_eV": {"r2SCAN": 2.54}}], "change_in_an_electrons_potential_energy": {"about": "In r²SCAN, with the dopant on that lowest site: the median over the other atoms in slices of 4 Å, against the deep atoms of Si₀.₅Ge₀.₅.", "height_over_the_boundary_A": [-29, -25, -22, -19, -14, -10, -6, -2, 2, 6, 10, 13], "eV": [0.0, 0.0, 0.0, 0.0, 0.0, -0.01, -0.03, -0.06, -0.05, 0.04, 0.05, 0.04]}, "why_null": ["For a shift in sites: a site's form may exist only in a dense sheet, and no wider cell bore it out."], "structures": {"about": "Cartesian positions in Å, both relaxed in r²SCAN. The doped one has the lowest site at the interface, and began from PET-MAD's relaxed structure. Atoms count from 1.", "cell": [[5.5488, 5.5488, 0.0], [-5.5488, 5.5488, 0.0], [0.0, 0.0, 58.5218]], "boundary_z": 37.38, "held_atoms": [1, 2, 3, 5, 17, 18, 19, 21, 33, 34, 35, 36, 37, 38, 39, 40, 140, 141, 142, 148, 149, 150, 156, 157, 158, 164, 165, 166], "clean": ["Si -1.168 4.295 7.867", "Ge 1.553 7.168 7.828", "Si -0.082 8.240 9.183", "Si -1.411 6.861 10.554", "Ge -2.792 5.506 9.125", "Ge 1.311 9.671 10.528", "Si 5.502 5.513 11.938", "Si -1.378 9.678 13.321", "Ge -2.764 8.304 11.919", "Ge 1.336 1.368 13.312", "Si -0.050 2.745 14.710", "Si 4.167 6.909 16.096", "Ge 2.784 5.526 14.701", "Ge 1.335 4.140 16.093", "Si -0.050 5.525 17.485", "Ge 2.783 8.302 17.483", "Si -1.167 9.845 7.867", "Ge 1.554 1.619 7.828", "Si -0.081 2.692 9.183", "Si 4.139 6.861 10.554", "Ge 2.757 5.506 9.125", "Ge 1.312 4.122 10.528", "Si -0.046 5.514 11.938", "Si -1.378 4.130 13.321", "Ge 2.785 8.304 11.919", "Ge 1.336 6.917 13.312", "Si -0.050 8.294 14.710", "Si -1.382 6.909 16.096", "Ge -2.765 5.526 14.701", "Ge 1.335 9.689 16.093", "Si 5.499 5.525 17.485", "Ge -2.765 8.302 17.483", "H -0.083 5.286 7.658", "H -1.570 3.881 6.498", "H 1.099 6.715 6.441", "H 2.569 8.284 7.572", "H -1.569 9.432 6.498", "H -0.082 10.836 7.658", "H 2.572 2.734 7.573", "H 1.099 1.168 6.441", "Si -1.381 4.140 18.874", "Ge 1.334 6.916 18.873", "Si -0.050 8.304 20.263", "Si -1.382 6.918 21.651", "Ge -2.766 5.530 20.262", "Ge 1.334 9.693 21.653", "Si 5.498 5.534 23.042", "Si -1.382 9.697 24.431", "Ge -2.765 8.307 23.041", "Ge 1.333 1.373 24.431", "Si -0.049 2.764 25.820", "Si 4.166 6.925 27.204", "Ge 2.780 5.534 25.820", "Ge 1.334 4.151 27.216", "Si -0.056 5.545 28.598", "Ge -2.761 2.760 28.600", "Si -1.381 9.689 18.874", "Ge 1.334 1.367 18.873", "Si -0.050 2.755 20.263", "Si 4.167 6.918 21.652", "Ge 2.783 5.530 20.262", "Ge 1.334 4.145 21.653", "Si -0.051 5.534 23.042", "Si -1.382 4.148 24.431", "Ge 2.784 8.307 23.041", "Ge 1.333 6.922 24.431", "Si -0.049 8.313 25.820", "Si -1.383 6.925 27.204", "Ge -2.768 5.534 25.820", "Ge 1.334 9.699 27.216", "Si 5.493 5.545 28.598", "Ge -2.761 8.309 28.600", "Si -1.382 4.156 29.988", "Ge 1.332 6.929 29.989", "Si -0.039 8.332 31.377", "Si -1.385 6.933 32.724", "Ge -2.782 5.529 31.378", "Ge 1.334 9.704 32.811", "Si 5.463 5.586 34.149", "Si 4.172 4.173 35.545", "Ge -2.724 8.289 34.161", "Ge 1.326 1.393 35.547", "Si 0.040 2.882 36.912", "Ge 2.626 5.392 36.900", "Si -3.279 5.077 39.275", "Si 5.376 5.679 39.401", "Co 1.346 6.929 40.480", "Si 2.763 8.290 41.833", "Si -0.056 8.303 41.805", "Co 1.348 4.157 43.040", "Si 2.729 5.538 44.360", "Si -0.033 5.538 44.366", "Si 0.428 8.790 39.238", "Si -2.690 8.188 39.405", "Co -1.428 4.158 40.479", "Si -0.069 5.572 41.832", "Si -2.796 5.562 41.812", "Co 4.122 6.932 43.100", "Si -0.033 2.777 44.358", "Si 2.729 8.325 44.367", "Si -1.434 6.941 37.823", "Si -1.382 9.705 29.988", "Ge 1.332 1.381 29.989", "Si -0.039 2.783 31.377", "Si -1.385 1.384 32.724", "Ge 2.767 5.529 31.377", "Ge 1.334 4.155 32.811", "Si -0.085 5.586 34.149", "Si -1.376 4.173 35.545", "Ge -2.724 2.740 34.161", "Ge 1.327 6.942 35.547", "Si 0.040 8.430 36.912", "Ge -2.923 5.392 36.900", "Si 2.270 5.076 39.275", "Si -0.173 5.679 39.401", "Co 1.346 1.380 40.480", "Si -2.786 8.290 41.833", "Si -0.056 2.754 41.805", "Co 1.348 9.706 43.040", "Si -2.820 5.538 44.360", "Si 5.515 5.538 44.366", "Si 0.428 3.241 39.238", "Si 2.859 8.188 39.405", "Co 4.121 4.158 40.479", "Si 5.480 5.572 41.832", "Si 2.753 5.562 41.812", "Co -1.427 6.932 43.100", "Si -0.033 8.325 44.358", "Si 2.729 2.776 44.367", "Si 4.115 6.941 37.823", "Co -1.427 4.157 45.639", "Co 1.348 1.383 45.639", "Co 1.348 6.932 45.639", "Co 4.122 4.157 45.639", "Si -0.037 5.542 46.917", "Si -2.815 5.543 46.927", "Co 4.122 6.932 48.193", "Si -0.040 2.770 49.479", "Si 2.735 8.318 49.486", "Co 4.122 4.157 50.751", "Si 5.509 5.544 52.022", "Si 2.734 5.544 52.022", "Si 2.732 2.773 46.917", "Si -0.038 2.771 46.927", "Co 1.347 9.706 48.196", "Si -2.814 5.545 49.479", "Si 5.508 5.545 49.486", "Co 1.347 6.932 50.751", "Si 2.735 8.318 52.022", "Si -0.041 8.318 52.022", "Si 2.732 8.321 46.917", "Si -0.038 8.320 46.927", "Co 1.347 4.157 48.196", "Si 2.735 5.545 49.479", "Si -0.041 5.545 49.486", "Co 1.347 1.383 50.751", "Si 2.735 2.769 52.022", "Si -0.041 2.770 52.022", "Si 5.511 5.542 46.917", "Si 2.733 5.543 46.927", "Co -1.427 6.932 48.193", "Si -0.040 8.319 49.479", "Si 2.735 2.769 49.486", "Co -1.427 4.157 50.751", "Si -0.040 5.544 52.022", "Si -2.815 5.544 52.022"], "doped": ["Si -1.168 4.295 7.530", "Ge 1.553 7.168 7.490", "Si -0.082 8.240 8.846", "Si -1.413 6.859 10.217", "Ge -2.792 5.506 8.788", "Ge 1.309 9.670 10.191", "Si 5.492 5.506 11.600", "Si -1.391 9.669 12.985", "Ge -2.774 8.296 11.582", "Ge 1.324 1.359 12.975", "Si -0.068 2.731 14.373", "Si 4.147 6.894 15.761", "Ge 2.766 5.512 14.365", "Ge 1.314 4.124 15.756", "Si -0.076 5.504 17.149", "Ge 2.758 8.281 17.148", "Si -1.167 9.845 7.530", "Ge 1.554 1.619 7.491", "Si -0.081 2.692 8.846", "Si 4.136 6.860 10.216", "Ge 2.757 5.507 8.787", "Ge 1.309 4.122 10.191", "Si -0.056 5.506 11.601", "Si -1.391 4.120 12.984", "Ge 2.775 8.296 11.581", "Ge 1.324 6.909 12.976", "Si -0.067 8.280 14.374", "Si -1.403 6.893 15.760", "Ge -2.784 5.511 14.365", "Ge 1.315 9.674 15.758", "Si 5.473 5.506 17.151", "Ge -2.793 8.281 17.146", "H -0.083 5.286 7.321", "H -1.570 3.881 6.161", "H 1.099 6.715 6.104", "H 2.569 8.284 7.235", "H -1.569 9.432 6.161", "H -0.082 10.836 7.321", "H 2.572 2.734 7.236", "H 1.099 1.168 6.104", "Si -1.409 4.118 18.540", "Ge 1.305 6.893 18.536", "Si -0.086 8.276 19.925", "Si -1.417 6.892 21.319", "Ge -2.799 5.504 19.928", "Ge 1.294 9.664 21.312", "Si 5.456 5.496 22.704", "Si -1.423 9.664 24.105", "Ge -2.805 8.275 22.713", "Ge 1.288 1.332 24.091", "Si -0.109 2.716 25.467", "Si 4.121 6.893 26.882", "Ge 2.735 5.502 25.492", "Ge 1.267 4.101 26.849", "Si -0.111 5.475 28.247", "Ge -2.808 2.722 28.289", "Si -1.412 9.667 18.537", "Ge 1.306 1.347 18.539", "Si -0.083 2.729 19.932", "Si 4.129 6.889 21.317", "Ge 2.748 5.502 19.927", "Ge 1.298 4.118 21.323", "Si -0.092 5.504 22.712", "Si -1.435 4.113 24.090", "Ge 2.735 8.274 22.702", "Ge 1.290 6.894 24.104", "Si -0.096 8.277 25.501", "Si -1.440 6.882 26.876", "Ge -2.821 5.493 25.489", "Ge 1.286 9.664 26.902", "Si 5.442 5.512 28.286", "Ge -2.847 8.270 28.244", "Si -1.423 4.119 29.686", "Ge 1.277 6.846 29.628", "Si -0.153 8.231 30.945", "Si -1.407 6.924 32.462", "Ge -2.812 5.514 31.073", "Ge 1.207 9.605 32.294", "Si 5.421 5.400 33.723", "Si 4.205 4.182 35.349", "Ge -2.746 8.289 33.931", "Ge 1.328 1.126 35.067", "Si -0.282 2.566 36.006", "Ge 3.024 5.792 36.758", "Si -3.211 5.142 39.251", "Si 5.496 5.647 39.377", "Co 1.381 6.947 40.413", "Si 2.769 8.309 41.826", "Si -0.029 8.325 41.785", "Co 1.376 4.181 43.037", "Si 2.751 5.557 44.357", "Si -0.010 5.552 44.362", "Si 0.410 8.770 39.156", "Si -2.708 8.220 39.344", "Co -1.432 4.228 40.530", "Si -0.028 5.617 41.815", "Si -2.767 5.581 41.849", "Co 4.136 6.941 43.075", "Si -0.016 2.791 44.360", "Si 2.750 8.328 44.365", "Si -1.444 6.939 37.727", "Si -1.478 9.660 29.625", "Ge 1.282 1.355 29.686", "Si -0.091 2.744 31.102", "Si -1.459 1.333 32.431", "Ge 2.704 5.477 31.064", "Ge 1.287 4.124 32.550", "Si -0.102 5.578 33.916", "Si -1.643 4.173 35.061", "Ge -2.941 2.719 33.727", "Ge 1.336 6.972 35.361", "Si 0.038 8.434 36.775", "Ge -2.937 5.375 36.750", "Si 2.432 5.234 39.218", "Si -0.143 5.663 39.338", "Co 1.423 1.365 40.541", "Si -2.736 8.325 41.818", "Si -0.033 2.771 41.834", "Co 1.359 9.709 43.052", "Si -2.795 5.559 44.362", "Si 5.524 5.554 44.364", "Si 0.329 3.127 39.418", "Si 2.831 8.302 39.377", "Co 4.143 4.191 40.416", "Si 5.505 5.570 41.829", "Si 2.765 5.572 41.786", "Co -1.384 6.969 43.104", "Si -0.009 8.345 44.368", "Si 2.747 2.795 44.363", "Si 4.479 7.305 37.990", "Co -1.408 4.168 45.633", "Co 1.362 1.398 45.632", "Co 1.365 6.945 45.643", "Co 4.139 4.171 45.642", "Si -0.022 5.555 46.917", "Si -2.805 5.551 46.922", "Co 4.129 6.937 48.193", "Si -0.035 2.775 49.480", "Si 2.738 8.320 49.485", "Co 4.122 4.157 50.751", "Si 5.509 5.544 52.022", "Si 2.734 5.544 52.022", "Si 2.746 2.786 46.917", "Si -0.030 2.777 46.921", "Co 1.357 9.714 48.193", "Si -2.808 5.550 49.478", "Si 5.511 5.547 49.485", "Co 1.347 6.932 50.751", "Si 2.735 8.318 52.022", "Si -0.041 8.318 52.022", "Si 2.750 8.335 46.918", "Si -0.030 8.325 46.927", "Co 1.354 4.162 48.198", "Si 2.741 5.550 49.481", "Si -0.038 5.546 49.485", "Co 1.347 1.383 50.751", "Si 2.735 2.769 52.022", "Si -0.041 2.770 52.022", "Si 5.526 5.558 46.918", "Si 2.741 5.547 46.925", "Co -1.421 6.936 48.193", "Si -0.033 8.325 49.478", "Si 2.738 2.770 49.485", "Co -1.427 4.157 50.751", "Si -0.040 5.544 52.022", "Si -2.815 5.544 52.022", "Cl 1.162 3.967 36.629"]}, "notes_on_the_results": {"warnings": ["In r²SCAN the segregation energy from Si₀.₅Ge₀.₅ changes by +0.61 eV at the lower density, so the main value isn't a lone dopant's.", "In r²SCAN the segregation energy from CoSi₂ changes by +0.95 eV at the lower density, so the main value isn't a lone dopant's."]}, "run_times": ["r²SCAN relaxation in our DFT code, 45 runs (166 to 167 atoms): 219 to 1,010 s each on 16 vCPUs (AMD EPYC, Intel Xeon).", "search of the dopant's sites with the learned potential PET-MAD (166 atoms): 732 s on 16 vCPUs (AMD EPYC).", "r²SCAN relaxation in our DFT code, 10 runs (167 to 333 atoms): 211 to 904 s each on 32 vCPUs (AMD EPYC).", "r²SCAN single point in our DFT code, 17 runs (166 to 167 atoms): 79 to 741 s each on 16 vCPUs (AMD EPYC, Intel Xeon).", "HSE06 single point in our DFT code, 8 runs (166 to 167 atoms): 210 to 504 s each on 32 vCPUs (AMD EPYC).", "r²SCAN single point in our DFT code, 4 runs (332 to 333 atoms): 198 to 670 s each on 32 vCPUs (AMD EPYC).", "r²SCAN band edges of a bulk crystal in our DFT code, 2 runs (4 atoms): 8 to 9 s each on 16 vCPUs (AMD EPYC).", "HSE06 band edges of a bulk crystal in our DFT code (4 atoms): 20 s on 16 vCPUs (AMD EPYC)."]}